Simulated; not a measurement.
{"formula": "Cu4Sb", "space_group": "I4/m", "property": "orbital make-up of the electronic states", "method": {"name": "r²SCAN, with Löwdin's projections of the states", "program": "our DFT code", "known_error": "In our tests on 61 crystals, our DFT code and VASP agreed within 0.05 eV on a centre and 1 point on a share nine times in ten, but another choice of orbitals often changes a share by 10 to 60% of itself, and typically moves a centre by 0.1 eV, or by 0.3 for an early metal's d and 0.7 for a metal's p."}, "notes": ["Our DFT code projects the states on free atoms' orbitals, made orthogonal by Löwdin's method, and our own script averages over energy, so counts and shares are approximate.", "A shell's centre is the mean energy of the middle 80% of its filled states, over all its element's atoms, and its marks are the means around their 10% and 90% points. Its count includes its share of the bonds, so a formally empty shell has one too.", "Energies are from the Fermi level, and states are counted down to −12 eV, or −17 for Sb 5s and Sb 5p. A shell may have gaps between its marks, so its centre is a mean and needn't be a level. Weight in a distant band can pull a mark far out, and the centre too.", "Densities of states are of both spins, and are converged to about 5%, except beside narrow peaks and in dips. Those at the Fermi level are averaged over about 0.1 eV, so beside a steep edge they take in its tail.", "These states are calculated without spin–orbit coupling, which would split Sb 5p."], "caution": "Some of these results are doubtful; see the notes after them.", "structure": {"cell": {"a": 6.043, "c": 3.774}, "sites": [["Cu", "8h", 0.1864, 0.4029, 0], ["Sb", "2a", 0, 0, 0]], "relaxed_in": "r²SCAN", "starting_structure": "a calculated one from the Alexandria database"}, "values": {"filled_shells": {"Cu 3d": {"electrons_per_atom": 9.8, "centre_eV": -3.38, "lower_mark_eV": -4.7, "upper_mark_eV": -2.3}, "Sb 5s": {"electrons_per_atom": 1.7, "centre_eV": -10.23, "lower_mark_eV": -12.3, "upper_mark_eV": -2.3}, "Sb 5p": {"electrons_per_atom": 4.0, "centre_eV": -4.72, "lower_mark_eV": -7.4, "upper_mark_eV": -0.9}}, "states_at_the_fermi_level_per_eV_per_atom": 0.28, "mean_states_per_eV_per_atom_in_ranges_from_the_fermi_level": {"−1.5 to 0 eV": 0.33, "−0.3 to 0 eV": 0.29, "0 to 0.3 eV": 0.3, "0 to 1.5 eV": 0.26}, "shares_at_the_fermi_level_percent": {"Sb 5p": 29, "Cu 3d": 23, "Sb 5s": 6, "the rest": 42}, "states_at_the_fermi_level_per_eV_per_atom_of_its_element": {"Cu 3d": 0.083, "Sb 5s": 0.083, "Sb 5p": 0.41}}, "ground_state": {"method": "r²SCAN", "program": "our DFT code", "energy_above_hull_meV_per_atom": 104, "magnetic_order": "none"}, "notes_on_the_results": {"notes": ["Within 1.5 eV of the Fermi level the density of states, per eV and atom and averaged over about 0.1 eV, is highest (0.49) at the lower end of that range. Within 1.5 eV of the Fermi level it is lowest (0.22) at +1.15 eV.", "The rest of the states lies in shells that aren't named, such as most elements' outer s, or in no orbital, as between the atoms. At the Fermi level it is so large that the named shells are a poor description. Most metals' empty p shells aren't projected on, so their neighbours' counts and shares take in part of that weight."]}, "run_times": {"this_property": ["Our DFT code, r²SCAN single point with density of states (5 atoms, 11×11×11 k-mesh, 20×20×20 k-mesh for the density of states): 16 s on 16 vCPUs (AMD EPYC)."]}}